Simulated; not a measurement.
{"subject": "A step of wet etching: the Si–N bond of Si(CH₃)(NH₂)₂–NHSiH₃, attacked in water by HF₂⁻ with NH₄⁺, with 3 further water molecules", "context": "The cluster is a free molecule that stands for one site of SiCN, with no lattice to hold it. The etchant is met in buffered HF. Clusters and etchants are crossed systematically, so this needn't be a workable etch, and one step's rate isn't a film's etch rate.", "cluster_smiles": "C[Si:1](N)(N)[NH:2][SiH3]", "etchant_smiles": "[F-:3].F.[NH4+]", "numbered_atoms": "1 is the centre, 2 leaves it, and 3 or an atom like it attacks. Protons on N, O, S and halogens are free to move, so the names are of the starting forms.", "total_charge": 0, "method": {"search": "A learned potential (OrbMol-v2), with a correction for the solvent that we fitted to DFT, searched at random for the complexes, intermediates and saddles, with protons passing directly or by way of the other molecules. It kept only paths on which the named etchant breaks the named bond, though a water may bind the centre too, and which leave the cluster's other bonds whole. So an attack by another of the molecules, on another bond or on a capping group may be faster. Most of that search ran on a quicker network that we taught to copy the potential, which then refined the lowest. All structures are closed shells, so no path by way of radicals, or of the solid's own electrons and holes, was searched.", "structures_and_vibrations": "B3LYP-D4 in PySCF, in a C-PCM continuum of water with SMD's radii (but at least 2 Å for metals), then converged the lowest candidates, followed each saddle downhill to both its ends by relaxations in short steps, and gave the vibrations, by differences of its forces. Its basis is def2-SVP on H to F, and def2-TZVP on heavier atoms without the main groups' f functions, with diffuse functions on N, chalcogens and halogens. Every structure, vibration and energy here is from DFT or beyond. ", "energies": "Final energies are single points by PySCF, in the def2-TZVPD basis with density fitting, in SMD's continuum of water at 25 °C, with SMD18's radii for Br and I and at least 2 Å for each metal. Elements past Kr have def2's scalar-relativistic core potentials, and there is no other relativity, no spin–orbit coupling and no counterpoise correction. The second continuum is C-PCM, with 1.2 times the van der Waals radii (1.32 Å for H, and at least 2.4 Å for metals) and no surface tensions. The values in a vacuum are on the same structures. There most ions with two or more negative charges don't bind their last electrons, which only the basis holds in. CCSD(T) is a composite estimate of its basis limit in a vacuum, with ωB97M-V's solvation energy added: Hartree–Fock in quadruple zeta, MP2's correlation extrapolated from triple and quadruple zeta (both by PySCF), and Psi4's DLPNO-CCSD(T) less its local MP2 in triple zeta, with its normal cut-offs, but for a tight one on pairs and looser ones on triples. The bases are jun-cc-pV(n+d)Z for H, B to F and Al to Cl, cc-pwCVnZ for the d block, and aug-cc-pwCVnZ less its highest diffuse shell for the heavier p block, with core potentials from Cu on. The d block's outer cores and the heavier p block's d shells are correlated, and other cores are frozen. On 14 small reactions of ours, the local approximation was 0.014 eV (0.6% of their mean size) from canonical CCSD(T) on average, and at most 0.04 eV (3%), and bound every complex a little too weakly.", "charges_and_bond_orders": "Charges, Wiberg's bond orders (both in intrinsic atomic orbitals) and frontier levels are ωB97M-V's in SMD. Atoms are numbered by their lines in that point's own structure, and angles are in degrees.", "free_energies": "A free energy adds to each method's energy the zero-point and thermal terms of a rigid rotor and harmonic oscillator, with Grimme's free-rotor entropy for soft modes, at 1 mol/L. Each state is the lowest arrangement that was found for it, with no symmetry number or entropy of conformers, so values are for one bond. Changes of conformer and of hydrogen bonds, the moves of protons away from an intermediate's centre or within the reactants' and products' complexes, and a metal's uptake of water are all taken to be fast.", "barriers_and_rates": "The barrier is the largest rise in free energy along the path, from the separate reactants, their complex, or any intermediate that is reached before that rise's top. B3LYP-D4, with estimated thermal terms, judges which minima off the path are so reached. But where such a minimum seemed deep enough to raise the barrier, and its way in lay within about 30 kJ/mol of that top, ωB97M-V at 25 °C settles it for all methods. Every method's barrier is along the path that is lowest by ωB97M-V, which needn't be its own lowest. Rates are Eyring's, with no tunnelling or recrossing. The continuum is that of pure water at 25 °C at every temperature, which is a rough stand-in for a hot or concentrated bath, and its own entropy is counted in the energy. Bringing molecules together costs a gas's entropy here, so a barrier from the separate reactants probably grows too fast with temperature, by roughly 15 kJ/mol in 100 K, and these rates give no reliable activation energy."}, "known_errors": "These calculations missed their check against measurements, in every method. On 31 measured rates of molecules in water, ωB97M-V's barriers are 13 kJ/mol (17%) off on average, which is over a hundredfold in rate. It orders 49 of 53 clearly different pairs of molecules' rates rightly, but its differences are about as far off as the measured ones are large. Against 19 etch rates of Si, Ge and their compounds, each taken as one site's barrier, it's 27 kJ/mol (30%) off, and orders only 16 of 21 clear pairs rightly, so it doesn't predict selectivities. Its 22 activation energies are 30 kJ/mol (51%) too low on average. No molecule tested an oxidation, fluoride's attack on Si, or any bond of Si or Ge but Si–O, and nothing tested HfO₂, ZrO₂, a low-k film or any III–V compound but AlN. For Si–N bonds, ωB97M-V's barriers are 38 kJ/mol (40%) too low on average against six etch rates of silicon nitride, and they wrongly make it faster than silica in dilute HF. In our own tests, three new searches in place of the one, with an earlier and less thorough way of following them up, moved 102 barriers by 4 kJ/mol (6%) on average, 13 of them by over 10, and by at most 26. Converging and vibrating the structures again in a triple-zeta basis on every atom moved 21 smaller cases' barriers by 1.2 kJ/mol (1.4%) on average, and by at most 4. The forces leave out the grid's response. Adding it, on a finer grid, moved 34 structures' free energies by 0.3 kJ/mol on average (0.4% of a typical barrier), and by at most 3.", "separate_reactants": {"about": "The zero of every level is the cluster alone at 1 mol/L, and the etchant together with its waters at 1 mol/L, each in the continuum. That leaves out the coming together of HF₂⁻ and NH₄⁺ from a dilute bath, whose free energy is +11 kJ/mol by ωB97M-V at 1 mol/L, from three waters round each.", "cluster": {"centre": "Si2", "centre's_charge": 1.68, "centre's_neighbours": [{"atoms": "Si2–N5", "group": "NH(Si), which leaves", "length_ang": 1.739, "bond_order": 0.75, "charge": -1.2, "hydrogen_bonds_accepted": 0}, {"atoms": "Si2–C1", "group": "CH₃", "length_ang": 1.864, "bond_order": 0.79, "charge": -0.93, "angle_from_the_leaving_atom": 107}, {"atoms": "Si2–N3", "group": "NH₂", "length_ang": 1.724, "bond_order": 0.81, "charge": -1.04, "hydrogen_bonds_accepted": 0, "angle_from_the_leaving_atom": 103}, {"atoms": "Si2–N4", "group": "NH₂", "length_ang": 1.727, "bond_order": 0.82, "charge": -1.05, "hydrogen_bonds_accepted": 0, "angle_from_the_leaving_atom": 118}], "highest_filled_eV": -9.227, "lowest_empty_eV": 0.889}, "etchant_with_its_waters": {"molecules": "HF₂⁻ + NH₄⁺ + 3 H₂O", "highest_filled_eV": -11.541}}, "mechanism": "associative: the centre takes a new group, and the bond breaks afterwards", "lowest_path_found": [{"point": "the reactants' complex", "molecules": "Si₂CH₁₂N₃⁺ + 2 F⁻ + NH₄⁺ + 3 H₂O", "free_energy_at_25_C_kJ_per_mol": {"ωB97M-V": 8.3, "PBE0-D3(BJ)": -1.1, "r²SCAN-D4": -1.4, "LC-ωPBE-D3(BJ)": 0.1, "ωB97M-V in C-PCM": 26.2}, "energy_without_thermal_terms_by_ωB97M-V_kJ_per_mol": -65.2, "centre": "Si2", "centre's_charge": 1.71, "centre's_neighbours": [{"atoms": "Si2–N5", "group": "NH(Si), which leaves", "length_ang": 1.705, "bond_order": 0.85, "charge": -1.18, "hydrogen_bonds_accepted": 0}, {"atoms": "Si2–C1", "group": "CH₃", "length_ang": 1.845, "bond_order": 0.84, "charge": -0.92, "angle_from_the_leaving_atom": 113}, {"atoms": "Si2–N3", "group": "NH₃", "length_ang": 1.832, "bond_order": 0.58, "charge": -0.81, "hydrogen_bonds_accepted": 0, "angle_from_the_leaving_atom": 108}, {"atoms": "Si2–N4", "group": "NH₂", "length_ang": 1.72, "bond_order": 0.83, "charge": -1.01, "hydrogen_bonds_accepted": 1, "angle_from_the_leaving_atom": 109}]}, {"point": "saddle 1", "what": "Between the two ends of its descents, Si2–F8 forms.", "unstable_mode_per_cm": "117i", "that_mode_mostly_changes": ["Si2–F8"], "free_energy_at_25_C_kJ_per_mol": {"ωB97M-V": 25.6, "PBE0-D3(BJ)": 27.3, "r²SCAN-D4": 18.6, "LC-ωPBE-D3(BJ)": 26.2, "ωB97M-V in C-PCM": 38.7}, "energy_without_thermal_terms_by_ωB97M-V_kJ_per_mol": -57.1, "centre": "Si2", "centre's_charge": 1.67, "centre's_neighbours": [{"atoms": "Si2–N5", "group": "NH(Si), which leaves", "length_ang": 1.718, "bond_order": 0.82, "charge": -1.17, "hydrogen_bonds_accepted": 0}, {"atoms": "Si2–C1", "group": "CH₃", "length_ang": 1.877, "bond_order": 0.8, "charge": -0.92, "angle_from_the_leaving_atom": 104}, {"atoms": "Si2–N3", "group": "NH₃", "length_ang": 1.862, "bond_order": 0.56, "charge": -0.78, "hydrogen_bonds_accepted": 0, "angle_from_the_leaving_atom": 112}, {"atoms": "Si2–N4", "group": "NH₂", "length_ang": 1.73, "bond_order": 0.81, "charge": -0.99, "hydrogen_bonds_accepted": 1, "angle_from_the_leaving_atom": 124}, {"atoms": "Si2–F8", "group": "F", "length_ang": 2.262, "bond_order": 0.17, "charge": -0.66, "hydrogen_bonds_accepted": 2, "angle_from_the_leaving_atom": 78}]}, {"point": "intermediate 1", "what": "an adduct", "molecules": "Si₂CH₁₂N₃F + F⁻ + NH₄⁺ + 3 H₂O", "free_energy_at_25_C_kJ_per_mol": {"ωB97M-V": -32.1, "PBE0-D3(BJ)": -29.3, "r²SCAN-D4": -35.9, "LC-ωPBE-D3(BJ)": -32.0, "ωB97M-V in C-PCM": -20.3}, "energy_without_thermal_terms_by_ωB97M-V_kJ_per_mol": -107.3, "centre": "Si2", "centre's_charge": 1.71, "centre's_neighbours": [{"atoms": "Si2–N5", "group": "NH(Si), which leaves", "length_ang": 1.744, "bond_order": 0.76, "charge": -1.18, "hydrogen_bonds_accepted": 0}, {"atoms": "Si2–C1", "group": "CH₃", "length_ang": 1.88, "bond_order": 0.78, "charge": -0.92, "angle_from_the_leaving_atom": 120}, {"atoms": "Si2–N3", "group": "NH₃", "length_ang": 2.047, "bond_order": 0.4, "charge": -0.78, "hydrogen_bonds_accepted": 0, "angle_from_the_leaving_atom": 88}, {"atoms": "Si2–N4", "group": "NH₂", "length_ang": 1.758, "bond_order": 0.74, "charge": -1.01, "hydrogen_bonds_accepted": 1, "angle_from_the_leaving_atom": 119}, {"atoms": "Si2–F8", "group": "F", "length_ang": 1.745, "bond_order": 0.46, "charge": -0.65, "hydrogen_bonds_accepted": 0, "angle_from_the_leaving_atom": 90}], "imaginary_modes_counted_as_real_per_cm": ["80i"]}, {"point": "saddle 2", "what": "Between the two ends of its descents, H28 moves from N9 to N4.", "unstable_mode_per_cm": "1038i", "that_mode_mostly_changes": ["N9–H28", "N4–H28"], "free_energy_at_25_C_kJ_per_mol": {"ωB97M-V": -15.9, "PBE0-D3(BJ)": -19.6, "r²SCAN-D4": -28.5, "LC-ωPBE-D3(BJ)": -19.8, "ωB97M-V in C-PCM": -2.5}, "energy_without_thermal_terms_by_ωB97M-V_kJ_per_mol": -80.7, "centre": "Si2", "centre's_charge": 1.72, "centre's_neighbours": [{"atoms": "Si2–N5", "group": "NH(Si), which leaves", "length_ang": 1.732, "bond_order": 0.8, "charge": -1.17, "hydrogen_bonds_accepted": 0}, {"atoms": "Si2–C1", "group": "CH₃", "length_ang": 1.871, "bond_order": 0.8, "charge": -0.91, "angle_from_the_leaving_atom": 124}, {"atoms": "Si2–N3", "group": "NH₃", "length_ang": 2.005, "bond_order": 0.43, "charge": -0.78, "hydrogen_bonds_accepted": 0, "angle_from_the_leaving_atom": 89}, {"atoms": "Si2–N4", "group": "NH₃", "length_ang": 1.821, "bond_order": 0.62, "charge": -0.87, "hydrogen_bonds_accepted": 0, "angle_from_the_leaving_atom": 117}, {"atoms": "Si2–F8", "group": "F", "length_ang": 1.74, "bond_order": 0.46, "charge": -0.65, "hydrogen_bonds_accepted": 0, "angle_from_the_leaving_atom": 90}], "other_changing_bonds": [{"atoms": "N4–H28", "length_ang": 1.264, "bond_order": 0.47}, {"atoms": "N9–H28", "length_ang": 1.345, "bond_order": 0.4}], "other_imaginary_modes_counted_as_real_per_cm": ["43i"]}, {"point": "intermediate 2", "what": "an adduct", "molecules": "Si₂CH₁₃N₃F⁺ + F⁻ + NH₃ + 3 H₂O", "free_energy_at_25_C_kJ_per_mol": {"ωB97M-V": -23.7, "PBE0-D3(BJ)": -23.6, "r²SCAN-D4": -29.0, "LC-ωPBE-D3(BJ)": -23.9, "ωB97M-V in C-PCM": -20.0}, "energy_without_thermal_terms_by_ωB97M-V_kJ_per_mol": -94.6, "centre": "Si2", "centre's_charge": 1.72, "centre's_neighbours": [{"atoms": "Si2–N5", "group": "NH(Si), which leaves", "length_ang": 1.726, "bond_order": 0.82, "charge": -1.16, "hydrogen_bonds_accepted": 0}, {"atoms": "Si2–C1", "group": "CH₃", "length_ang": 1.865, "bond_order": 0.81, "charge": -0.91, "angle_from_the_leaving_atom": 127}, {"atoms": "Si2–N3", "group": "NH₃", "length_ang": 1.995, "bond_order": 0.44, "charge": -0.79, "hydrogen_bonds_accepted": 0, "angle_from_the_leaving_atom": 89}, {"atoms": "Si2–N4", "group": "NH₃", "length_ang": 1.864, "bond_order": 0.56, "charge": -0.79, "hydrogen_bonds_accepted": 0, "angle_from_the_leaving_atom": 119}, {"atoms": "Si2–F8", "group": "F", "length_ang": 1.73, "bond_order": 0.47, "charge": -0.64, "hydrogen_bonds_accepted": 0, "angle_from_the_leaving_atom": 90}]}, {"point": "saddle 3", "what": "Between the two ends of its descents, Si2–F7 forms.", "unstable_mode_per_cm": "74i", "that_mode_mostly_changes": ["Si2–F7"], "free_energy_at_25_C_kJ_per_mol": {"ωB97M-V": -2.8, "PBE0-D3(BJ)": 6.7, "r²SCAN-D4": -6.2, "LC-ωPBE-D3(BJ)": 0.7, "ωB97M-V in C-PCM": 16.3}, "energy_without_thermal_terms_by_ωB97M-V_kJ_per_mol": -71.1, "centre": "Si2", "centre's_charge": 1.72, "centre's_neighbours": [{"atoms": "Si2–N5", "group": "NH(Si), which leaves", "length_ang": 1.735, "bond_order": 0.75, "charge": -1.2, "hydrogen_bonds_accepted": 0}, {"atoms": "Si2–C1", "group": "CH₃", "length_ang": 1.882, "bond_order": 0.81, "charge": -0.89, "angle_from_the_leaving_atom": 107}, {"atoms": "Si2–N3", "group": "NH₃", "length_ang": 1.962, "bond_order": 0.46, "charge": -0.75, "hydrogen_bonds_accepted": 0, "angle_from_the_leaving_atom": 99}, {"atoms": "Si2–N4", "group": "NH₃", "length_ang": 1.965, "bond_order": 0.46, "charge": -0.76, "hydrogen_bonds_accepted": 0, "angle_from_the_leaving_atom": 100}, {"atoms": "Si2–F7", "group": "F", "length_ang": 2.66, "bond_order": 0.09, "charge": -0.66, "hydrogen_bonds_accepted": 3, "angle_from_the_leaving_atom": 170}, {"atoms": "Si2–F8", "group": "F", "length_ang": 1.677, "bond_order": 0.54, "charge": -0.6, "hydrogen_bonds_accepted": 0, "angle_from_the_leaving_atom": 99}]}, {"point": "intermediate 3", "what": "an adduct", "molecules": "Si₂CH₁₃N₃F₂ + NH₃ + 3 H₂O", "free_energy_at_25_C_kJ_per_mol": {"ωB97M-V": -37.1, "PBE0-D3(BJ)": -26.9, "r²SCAN-D4": -38.6, "LC-ωPBE-D3(BJ)": -31.7, "ωB97M-V in C-PCM": -27.5}, "energy_without_thermal_terms_by_ωB97M-V_kJ_per_mol": -114.7, "centre": "Si2", "centre's_charge": 1.72, "centre's_neighbours": [{"atoms": "Si2–N5", "group": "NH(Si), which leaves", "length_ang": 1.838, "bond_order": 0.61, "charge": -1.16, "hydrogen_bonds_accepted": 1}, {"atoms": "Si2–C1", "group": "CH₃", "length_ang": 1.914, "bond_order": 0.74, "charge": -0.9, "angle_from_the_leaving_atom": 94}, {"atoms": "Si2–N3", "group": "NH₃", "length_ang": 1.993, "bond_order": 0.43, "charge": -0.75, "hydrogen_bonds_accepted": 0, "angle_from_the_leaving_atom": 93}, {"atoms": "Si2–N4", "group": "NH₃", "length_ang": 1.964, "bond_order": 0.45, "charge": -0.74, "hydrogen_bonds_accepted": 0, "angle_from_the_leaving_atom": 95}, {"atoms": "Si2–F7", "group": "F", "length_ang": 1.767, "bond_order": 0.45, "charge": -0.63, "hydrogen_bonds_accepted": 1, "angle_from_the_leaving_atom": 173}, {"atoms": "Si2–F8", "group": "F", "length_ang": 1.741, "bond_order": 0.46, "charge": -0.64, "hydrogen_bonds_accepted": 0, "angle_from_the_leaving_atom": 87}]}, {"point": "saddle 4", "what": "Between the two ends of its descents, H27 moves from O11 to N5.", "unstable_mode_per_cm": "976i", "that_mode_mostly_changes": ["O11–H27", "N5–H27"], "free_energy_at_25_C_kJ_per_mol": {"ωB97M-V": -12.9, "PBE0-D3(BJ)": -8.7, "r²SCAN-D4": -24.1, "LC-ωPBE-D3(BJ)": -12.0, "ωB97M-V in C-PCM": -1.4}, "energy_without_thermal_terms_by_ωB97M-V_kJ_per_mol": -88.1, "centre": "Si2", "centre's_charge": 1.74, "centre's_neighbours": [{"atoms": "Si2–N5", "group": "NH₂(Si), which leaves", "length_ang": 1.915, "bond_order": 0.51, "charge": -1.04, "hydrogen_bonds_accepted": 0}, {"atoms": "Si2–C1", "group": "CH₃", "length_ang": 1.907, "bond_order": 0.74, "charge": -0.9, "angle_from_the_leaving_atom": 94}, {"atoms": "Si2–N3", "group": "NH₃", "length_ang": 2.004, "bond_order": 0.43, "charge": -0.75, "hydrogen_bonds_accepted": 0, "angle_from_the_leaving_atom": 86}, {"atoms": "Si2–N4", "group": "NH₃", "length_ang": 1.981, "bond_order": 0.45, "charge": -0.76, "hydrogen_bonds_accepted": 0, "angle_from_the_leaving_atom": 89}, {"atoms": "Si2–F7", "group": "F", "length_ang": 1.719, "bond_order": 0.49, "charge": -0.64, "hydrogen_bonds_accepted": 0, "angle_from_the_leaving_atom": 92}, {"atoms": "Si2–F8", "group": "F", "length_ang": 1.721, "bond_order": 0.49, "charge": -0.66, "hydrogen_bonds_accepted": 0, "angle_from_the_leaving_atom": 169}], "other_changing_bonds": [{"atoms": "N5–H27", "length_ang": 1.256, "bond_order": 0.47}, {"atoms": "O11–H27", "length_ang": 1.262, "bond_order": 0.39}]}, {"point": "intermediate 4", "what": "an adduct", "molecules": "Si₂CH₁₄N₃F₂⁺ + NH₃ + OH⁻ + 2 H₂O", "free_energy_at_25_C_kJ_per_mol": {"ωB97M-V": -13.0, "PBE0-D3(BJ)": -6.9, "r²SCAN-D4": -20.2, "LC-ωPBE-D3(BJ)": -12.0, "ωB97M-V in C-PCM": 0.8}, "energy_without_thermal_terms_by_ωB97M-V_kJ_per_mol": -97.3, "centre": "Si2", "centre's_charge": 1.74, "centre's_neighbours": [{"atoms": "Si2–N5", "group": "NH₂(Si), which leaves", "length_ang": 1.975, "bond_order": 0.45, "charge": -0.95, "hydrogen_bonds_accepted": 0}, {"atoms": "Si2–C1", "group": "CH₃", "length_ang": 1.905, "bond_order": 0.75, "charge": -0.9, "angle_from_the_leaving_atom": 94}, {"atoms": "Si2–N3", "group": "NH₃", "length_ang": 1.971, "bond_order": 0.46, "charge": -0.76, "hydrogen_bonds_accepted": 0, "angle_from_the_leaving_atom": 85}, {"atoms": "Si2–N4", "group": "NH₃", "length_ang": 1.98, "bond_order": 0.45, "charge": -0.76, "hydrogen_bonds_accepted": 0, "angle_from_the_leaving_atom": 88}, {"atoms": "Si2–F7", "group": "F", "length_ang": 1.713, "bond_order": 0.49, "charge": -0.63, "hydrogen_bonds_accepted": 0, "angle_from_the_leaving_atom": 90}, {"atoms": "Si2–F8", "group": "F", "length_ang": 1.708, "bond_order": 0.5, "charge": -0.65, "hydrogen_bonds_accepted": 0, "angle_from_the_leaving_atom": 170}]}, {"point": "saddle 5", "what": "Between the two ends of its descents, H33 moves from N3 to O12.", "unstable_mode_per_cm": "997i", "that_mode_mostly_changes": ["N3–H33", "O12–H33"], "free_energy_at_25_C_kJ_per_mol": {"ωB97M-V": 2.1, "PBE0-D3(BJ)": 5.0, "r²SCAN-D4": -9.5, "LC-ωPBE-D3(BJ)": 3.1, "ωB97M-V in C-PCM": 17.1}, "energy_without_thermal_terms_by_ωB97M-V_kJ_per_mol": -70.6, "centre": "Si2", "centre's_charge": 1.74, "centre's_neighbours": [{"atoms": "Si2–N5", "group": "NH₂(Si), which leaves", "length_ang": 2.048, "bond_order": 0.41, "charge": -0.92, "hydrogen_bonds_accepted": 0}, {"atoms": "Si2–C1", "group": "CH₃", "length_ang": 1.908, "bond_order": 0.75, "charge": -0.9, "angle_from_the_leaving_atom": 175}, {"atoms": "Si2–N3", "group": "NH₂", "length_ang": 1.861, "bond_order": 0.58, "charge": -0.89, "hydrogen_bonds_accepted": 1, "angle_from_the_leaving_atom": 87}, {"atoms": "Si2–N4", "group": "NH₃", "length_ang": 2.008, "bond_order": 0.43, "charge": -0.74, "hydrogen_bonds_accepted": 0, "angle_from_the_leaving_atom": 85}, {"atoms": "Si2–F7", "group": "F", "length_ang": 1.729, "bond_order": 0.47, "charge": -0.63, "hydrogen_bonds_accepted": 1, "angle_from_the_leaving_atom": 84}, {"atoms": "Si2–F8", "group": "F", "length_ang": 1.721, "bond_order": 0.48, "charge": -0.64, "hydrogen_bonds_accepted": 0, "angle_from_the_leaving_atom": 84}], "other_changing_bonds": [{"atoms": "N3–H33", "length_ang": 1.309, "bond_order": 0.43}, {"atoms": "O12–H33", "length_ang": 1.204, "bond_order": 0.44}]}, {"point": "intermediate 5", "what": "an adduct", "molecules": "Si₂CH₁₃N₃F₂ + NH₃ + 3 H₂O", "free_energy_at_25_C_kJ_per_mol": {"ωB97M-V": -5.4, "PBE0-D3(BJ)": 4.5, "r²SCAN-D4": -7.9, "LC-ωPBE-D3(BJ)": 0.8, "ωB97M-V in C-PCM": 8.7}, "energy_without_thermal_terms_by_ωB97M-V_kJ_per_mol": -83.1, "centre": "Si2", "centre's_charge": 1.73, "centre's_neighbours": [{"atoms": "Si2–N5", "group": "NH₂(Si), which leaves", "length_ang": 2.085, "bond_order": 0.38, "charge": -0.91, "hydrogen_bonds_accepted": 0}, {"atoms": "Si2–C1", "group": "CH₃", "length_ang": 1.91, "bond_order": 0.74, "charge": -0.9, "angle_from_the_leaving_atom": 173}, {"atoms": "Si2–N3", "group": "NH₂", "length_ang": 1.824, "bond_order": 0.64, "charge": -0.98, "hydrogen_bonds_accepted": 1, "angle_from_the_leaving_atom": 87}, {"atoms": "Si2–N4", "group": "NH₃", "length_ang": 2.028, "bond_order": 0.42, "charge": -0.74, "hydrogen_bonds_accepted": 0, "angle_from_the_leaving_atom": 83}, {"atoms": "Si2–F7", "group": "F", "length_ang": 1.735, "bond_order": 0.47, "charge": -0.62, "hydrogen_bonds_accepted": 1, "angle_from_the_leaving_atom": 83}, {"atoms": "Si2–F8", "group": "F", "length_ang": 1.723, "bond_order": 0.48, "charge": -0.64, "hydrogen_bonds_accepted": 0, "angle_from_the_leaving_atom": 85}]}, {"point": "saddle 6", "what": "Between the two ends of its descents, Si2–N5 breaks.", "unstable_mode_per_cm": "102i", "that_mode_mostly_changes": ["Si2–N5"], "free_energy_at_25_C_kJ_per_mol": {"ωB97M-V": -3.8, "PBE0-D3(BJ)": 8.2, "r²SCAN-D4": -5.5, "LC-ωPBE-D3(BJ)": 6.3, "ωB97M-V in C-PCM": 7.3}, "energy_without_thermal_terms_by_ωB97M-V_kJ_per_mol": -76.0, "centre": "Si2", "centre's_charge": 1.77, "centre's_neighbours": [{"atoms": "Si2–N5", "group": "NH₂(Si), which leaves", "length_ang": 2.542, "bond_order": 0.17, "charge": -0.97, "hydrogen_bonds_accepted": 0}, {"atoms": "Si2–C1", "group": "CH₃", "length_ang": 1.887, "bond_order": 0.76, "charge": -0.92, "angle_from_the_leaving_atom": 173}, {"atoms": "Si2–N3", "group": "NH₂", "length_ang": 1.794, "bond_order": 0.69, "charge": -0.98, "hydrogen_bonds_accepted": 1, "angle_from_the_leaving_atom": 84}, {"atoms": "Si2–N4", "group": "NH₃", "length_ang": 1.976, "bond_order": 0.46, "charge": -0.74, "hydrogen_bonds_accepted": 0, "angle_from_the_leaving_atom": 79}, {"atoms": "Si2–F7", "group": "F", "length_ang": 1.71, "bond_order": 0.49, "charge": -0.61, "hydrogen_bonds_accepted": 1, "angle_from_the_leaving_atom": 78}, {"atoms": "Si2–F8", "group": "F", "length_ang": 1.694, "bond_order": 0.51, "charge": -0.63, "hydrogen_bonds_accepted": 0, "angle_from_the_leaving_atom": 81}]}, {"point": "the products' complex", "molecules": "SiCH₉N₂OF + SiH₅N + F⁻ + NH₄⁺ + 2 H₂O", "free_energy_at_25_C_kJ_per_mol": {"ωB97M-V": -43.2, "PBE0-D3(BJ)": -42.4, "r²SCAN-D4": -50.5, "LC-ωPBE-D3(BJ)": -40.5, "ωB97M-V in C-PCM": -39.8}, "energy_without_thermal_terms_by_ωB97M-V_kJ_per_mol": -121.9, "centre": "Si2", "centre's_charge": 1.76, "centre's_neighbours": [{"atoms": "Si2–N5", "group": "NH₂(Si), which leaves", "length_ang": 4.348, "bond_order": 0, "charge": -1.04, "hydrogen_bonds_accepted": 1}, {"atoms": "Si2–C1", "group": "CH₃", "length_ang": 1.876, "bond_order": 0.77, "charge": -0.93}, {"atoms": "Si2–N3", "group": "NH₃", "length_ang": 2.031, "bond_order": 0.39, "charge": -0.77, "hydrogen_bonds_accepted": 0}, {"atoms": "Si2–N4", "group": "NH₂", "length_ang": 1.739, "bond_order": 0.78, "charge": -1.02, "hydrogen_bonds_accepted": 1}, {"atoms": "Si2–F7", "group": "F", "length_ang": 1.731, "bond_order": 0.48, "charge": -0.66, "hydrogen_bonds_accepted": 0}, {"atoms": "Si2–O11", "group": "OH", "length_ang": 1.7, "bond_order": 0.67, "charge": -0.89, "hydrogen_bonds_accepted": 1}]}], "another_path": {"mechanism": "associative: the centre takes a new group, and the bond breaks afterwards", "points": ["the reactants' complex", "saddle 1", "intermediate 1", {"point": "saddle 7", "what": "Between the two ends of its descents, H27 moves from N9 to N5.", "unstable_mode_per_cm": "1006i", "that_mode_mostly_changes": ["N9–H27", "N5–H27"], "free_energy_at_25_C_kJ_per_mol": {"ωB97M-V": 8.1, "PBE0-D3(BJ)": 3.0, "r²SCAN-D4": -4.5, "LC-ωPBE-D3(BJ)": 4.6, "ωB97M-V in C-PCM": 16.9}, "energy_without_thermal_terms_by_ωB97M-V_kJ_per_mol": -62.4, "centre": "Si2", "centre's_charge": 1.71, "centre's_neighbours": [{"atoms": "Si2–N5", "group": "NH₂(Si), which leaves", "length_ang": 1.824, "bond_order": 0.62, "charge": -1.05, "hydrogen_bonds_accepted": 0}, {"atoms": "Si2–C1", "group": "CH₃", "length_ang": 1.873, "bond_order": 0.8, "charge": -0.91, "angle_from_the_leaving_atom": 117}, {"atoms": "Si2–N3", "group": "NH₃", "length_ang": 2.017, "bond_order": 0.42, "charge": -0.78, "hydrogen_bonds_accepted": 0, "angle_from_the_leaving_atom": 87}, {"atoms": "Si2–N4", "group": "NH₂", "length_ang": 1.737, "bond_order": 0.81, "charge": -1.0, "hydrogen_bonds_accepted": 1, "angle_from_the_leaving_atom": 117}, {"atoms": "Si2–F7", "group": "F", "length_ang": 1.736, "bond_order": 0.47, "charge": -0.64, "hydrogen_bonds_accepted": 0, "angle_from_the_leaving_atom": 89}], "other_changing_bonds": [{"atoms": "N5–H27", "length_ang": 1.25, "bond_order": 0.48}, {"atoms": "N9–H27", "length_ang": 1.368, "bond_order": 0.38}]}, {"point": "intermediate 6", "what": "an adduct", "molecules": "Si₂CH₁₃N₃F⁺ + F⁻ + NH₃ + 3 H₂O", "free_energy_at_25_C_kJ_per_mol": {"ωB97M-V": -5.3, "PBE0-D3(BJ)": -3.1, "r²SCAN-D4": -9.0, "LC-ωPBE-D3(BJ)": -7.4, "ωB97M-V in C-PCM": 14.6}, "energy_without_thermal_terms_by_ωB97M-V_kJ_per_mol": -74.2, "centre": "Si2", "centre's_charge": 1.72, "centre's_neighbours": [{"atoms": "Si2–N5", "group": "NH₂(Si), which leaves", "length_ang": 1.857, "bond_order": 0.57, "charge": -0.98, "hydrogen_bonds_accepted": 0}, {"atoms": "Si2–C1", "group": "CH₃", "length_ang": 1.866, "bond_order": 0.81, "charge": -0.91, "angle_from_the_leaving_atom": 116}, {"atoms": "Si2–N3", "group": "NH₃", "length_ang": 2.029, "bond_order": 0.41, "charge": -0.77, "hydrogen_bonds_accepted": 0, "angle_from_the_leaving_atom": 85}, {"atoms": "Si2–N4", "group": "NH₂", "length_ang": 1.728, "bond_order": 0.83, "charge": -1.0, "hydrogen_bonds_accepted": 1, "angle_from_the_leaving_atom": 117}, {"atoms": "Si2–F7", "group": "F", "length_ang": 1.721, "bond_order": 0.48, "charge": -0.63, "hydrogen_bonds_accepted": 0, "angle_from_the_leaving_atom": 89}]}, {"point": "saddle 8", "what": "Between the two ends of its descents, H27 moves from N4 to N9.", "unstable_mode_per_cm": "1025i", "that_mode_mostly_changes": ["N9–H27", "N4–H27"], "free_energy_at_25_C_kJ_per_mol": {"ωB97M-V": 22.4, "PBE0-D3(BJ)": 14.8, "r²SCAN-D4": 11.4, "LC-ωPBE-D3(BJ)": 17.4, "ωB97M-V in C-PCM": 36.4}, "energy_without_thermal_terms_by_ωB97M-V_kJ_per_mol": -38.5, "centre": "Si2", "centre's_charge": 1.73, "centre's_neighbours": [{"atoms": "Si2–N5", "group": "NH₂(Si), which leaves", "length_ang": 2.143, "bond_order": 0.34, "charge": -0.96, "hydrogen_bonds_accepted": 0}, {"atoms": "Si2–C1", "group": "CH₃", "length_ang": 1.867, "bond_order": 0.8, "charge": -0.91, "angle_from_the_leaving_atom": 90}, {"atoms": "Si2–N3", "group": "NH₂", "length_ang": 1.743, "bond_order": 0.8, "charge": -0.99, "hydrogen_bonds_accepted": 1, "angle_from_the_leaving_atom": 86}, {"atoms": "Si2–N4", "group": "NH₃", "length_ang": 1.803, "bond_order": 0.65, "charge": -0.89, "hydrogen_bonds_accepted": 0, "angle_from_the_leaving_atom": 84}, {"atoms": "Si2–F7", "group": "F", "length_ang": 1.711, "bond_order": 0.5, "charge": -0.65, "hydrogen_bonds_accepted": 0, "angle_from_the_leaving_atom": 172}], "other_changing_bonds": [{"atoms": "N4–H27", "length_ang": 1.261, "bond_order": 0.47}, {"atoms": "N9–H27", "length_ang": 1.347, "bond_order": 0.4}]}, {"point": "intermediate 7", "what": "an adduct", "molecules": "Si₂CH₁₂N₃F + F⁻ + NH₄⁺ + 3 H₂O", "free_energy_at_25_C_kJ_per_mol": {"ωB97M-V": 1.0, "PBE0-D3(BJ)": 3.7, "r²SCAN-D4": -0.8, "LC-ωPBE-D3(BJ)": 1.4, "ωB97M-V in C-PCM": 15.8}, "energy_without_thermal_terms_by_ωB97M-V_kJ_per_mol": -70.4, "centre": "Si2", "centre's_charge": 1.71, "centre's_neighbours": [{"atoms": "Si2–N5", "group": "NH₂(Si), which leaves", "length_ang": 2.158, "bond_order": 0.33, "charge": -0.96, "hydrogen_bonds_accepted": 0}, {"atoms": "Si2–C1", "group": "CH₃", "length_ang": 1.878, "bond_order": 0.78, "charge": -0.91, "angle_from_the_leaving_atom": 90}, {"atoms": "Si2–N3", "group": "NH₂", "length_ang": 1.732, "bond_order": 0.81, "charge": -1.03, "hydrogen_bonds_accepted": 0, "angle_from_the_leaving_atom": 85}, {"atoms": "Si2–N4", "group": "NH₂", "length_ang": 1.759, "bond_order": 0.73, "charge": -1.01, "hydrogen_bonds_accepted": 1, "angle_from_the_leaving_atom": 86}, {"atoms": "Si2–F7", "group": "F", "length_ang": 1.723, "bond_order": 0.49, "charge": -0.66, "hydrogen_bonds_accepted": 0, "angle_from_the_leaving_atom": 175}]}, {"point": "saddle 9", "what": "Between the two ends of its descents, Si2–N5 breaks.", "unstable_mode_per_cm": "104i", "that_mode_mostly_changes": ["Si2–N5"], "free_energy_at_25_C_kJ_per_mol": {"ωB97M-V": 0.3, "PBE0-D3(BJ)": 4.2, "r²SCAN-D4": -0.6, "LC-ωPBE-D3(BJ)": 3.7, "ωB97M-V in C-PCM": 14.8}, "energy_without_thermal_terms_by_ωB97M-V_kJ_per_mol": -66.4, "note": "By ωB97M-V, with the thermal terms, it lies under a neighbouring minimum, and so is no barrier from that side.", "centre": "Si2", "centre's_charge": 1.75, "centre's_neighbours": [{"atoms": "Si2–N5", "group": "NH₂(Si), which leaves", "length_ang": 2.488, "bond_order": 0.19, "charge": -0.99, "hydrogen_bonds_accepted": 0}, {"atoms": "Si2–C1", "group": "CH₃", "length_ang": 1.866, "bond_order": 0.79, "charge": -0.92, "angle_from_the_leaving_atom": 85}, {"atoms": "Si2–N3", "group": "NH₂", "length_ang": 1.72, "bond_order": 0.82, "charge": -1.03, "hydrogen_bonds_accepted": 0, "angle_from_the_leaving_atom": 82}, {"atoms": "Si2–N4", "group": "NH₂", "length_ang": 1.749, "bond_order": 0.74, "charge": -1.02, "hydrogen_bonds_accepted": 1, "angle_from_the_leaving_atom": 82}, {"atoms": "Si2–F7", "group": "F", "length_ang": 1.683, "bond_order": 0.54, "charge": -0.64, "hydrogen_bonds_accepted": 0, "angle_from_the_leaving_atom": 175}], "other_imaginary_modes_counted_as_real_per_cm": ["10i"]}, "the products' complex"]}, "net_reaction": {"about": "That bond's reaction with the neutral reagent, between separate molecules in the continuum with no explicit water, each at 1 mol/L but for water, which is pure. Against eight measured equilibria, ωB97M-V's net reactions are 28 kJ/mol (109%) too favourable for the four in which HF replaces a borate's OH, and 6 (47%) off on average for the rest. Against the NBS tables (Wagman et al., J. Phys. Chem. Ref. Data 11, Suppl. 2, 1982), ωB97M-V in SMD hydrates a lone HF 14 kJ/mol (43%) too weakly, and a water 4 kJ/mol (16%) too strongly, which by itself makes the side with HF too high.", "smiles": "C[Si](N)(N)N[SiH3] + F >> C[Si](N)(N)F + N[SiH3]", "free_energy_at_25_C_kJ_per_mol": {"ωB97M-V": -87.0, "PBE0-D3(BJ)": -81.7, "r²SCAN-D4": -90.6, "LC-ωPBE-D3(BJ)": -82.3, "CCSD(T)": -84.4, "ωB97M-V in C-PCM": -87.7}, "energy_without_thermal_terms_by_ωB97M-V_kJ_per_mol": -80.1}, "other_saddles_or_held_points": {"about": "These are the structures' own B3LYP-D4 energies, with no thermal terms, above the reactants' complex. None is on the paths above.", "list": [{"between": ["the products' complex", "intermediate 4"], "is_a_saddle": true, "energy_kJ_per_mol": 54.7, "changing_bonds_ang": ["Si–N 3.32"]}]}, "starts_in_the_search": 10171, "doubts": ["Some of these results are doubtful; see the notes after them."], "series": ["Si–NHSiH₃, with NH₂ or CH₃ on the centre, in which what changes is the number of CH₃ groups on the centre", "Si(CH₃)(NH₂)₂–NHSiH₃ with each etchant"], "structures_ang": {"the separate cluster": ["C -0.803 -0.212 -2.099", "Si 0.226 -0.008 -0.558", "N 0.788 1.567 -0.137", "N 1.670 -0.920 -0.812", "N -0.777 -0.439 0.795", "Si -0.579 0.009 2.448", "H -1.707 0.415 -2.049", "H -0.234 0.074 -2.998", "H -1.126 -1.260 -2.221", "H 0.125 2.284 0.151", "H 1.556 1.983 -0.659", "H 1.611 -1.806 -1.311", "H 2.357 -0.991 -0.062", "H -1.529 -1.103 0.607", "H 0.823 -0.178 2.911", "H -0.931 1.430 2.718", "H -1.470 -0.845 3.276"], "the reactants' complex": ["C -0.637 -0.323 -3.134", "Si -0.337 0.733 -1.652", "N -1.373 0.000 -0.331", "N -0.874 2.368 -1.682", "N 1.286 0.705 -1.129", "Si 2.601 -0.375 -1.470", "F 0.165 -2.649 2.441", "F -0.963 1.077 2.110", "N 1.298 -0.281 2.540", "O -2.013 -1.223 3.106", "O -0.300 3.399 1.002", "O -0.329 -2.594 -0.075", "H -0.378 -1.376 -2.941", "H -1.704 -0.275 -3.410", "H -0.043 0.032 -3.991", "H -1.239 0.462 0.608", "H -1.105 -1.008 -0.210", "H -1.875 2.536 -1.794", "H -0.364 3.002 -2.299", "H 1.509 1.437 -0.448", "H 2.136 -1.387 -2.442", "H 3.061 -1.055 -0.230", "H 3.761 0.360 -2.035", "H -2.379 0.024 -0.539", "H 2.007 -0.141 1.815", "H 0.475 0.357 2.372", "H 1.717 -0.080 3.452", "H 0.937 -1.282 2.514", "H -1.253 -1.815 2.890", "H -1.713 -0.342 2.787", "H -0.483 3.153 0.067", "H -0.538 2.576 1.494", "H -0.914 -3.334 -0.294", "H -0.139 -2.682 0.907"], "saddle 1": ["C 0.821 -0.052 3.068", "Si 0.458 -0.588 1.307", "N -1.292 0.037 1.186", "N 1.560 0.391 0.401", "N 0.521 -2.303 1.371", "Si 0.508 -3.480 0.102", "F -1.804 2.226 -0.282", "F -0.143 -1.141 -0.802", "N -0.714 1.003 -2.359", "O -2.722 -1.663 -1.137", "O 0.661 3.065 0.053", "O 1.383 3.005 -2.589", "H 0.146 -0.545 3.787", "H 0.701 1.038 3.186", "H 1.856 -0.308 3.349", "H -1.426 0.919 0.614", "H -1.916 -0.657 0.757", "H 1.750 0.128 -0.563", "H 2.435 0.595 0.885", "H 0.749 -2.673 2.294", "H -0.813 -3.737 -0.520", "H 1.518 -3.262 -0.963", "H 0.891 -4.757 0.777", "H -1.673 0.239 2.116", "H 0.095 1.587 -2.641", "H -1.292 0.784 -3.174", "H -1.265 1.536 -1.631", "H -0.389 0.122 -1.898", "H -3.069 -0.850 -1.534", "H -1.744 -1.525 -1.096", "H 1.016 2.156 0.236", "H -0.310 2.884 -0.048", "H 1.197 3.114 -1.619", "H 2.306 2.713 -2.636"], "intermediate 1": ["C 2.371 2.284 1.117", "Si 1.386 1.088 0.050", "N -0.214 1.367 1.296", "N 0.372 1.679 -1.258", "N 1.340 -0.606 0.458", "Si 2.394 -1.814 -0.168", "F -2.569 -0.126 0.631", "F 2.682 0.772 -1.076", "N -1.396 -0.556 -1.739", "O -0.839 -3.306 -1.013", "O -1.337 -2.252 1.476", "O -3.435 2.229 -0.184", "H 2.438 1.911 2.153", "H 1.874 3.268 1.160", "H 3.394 2.436 0.743", "H -0.502 2.349 1.328", "H -1.058 0.819 1.051", "H -0.365 2.352 -1.051", "H 0.866 1.977 -2.097", "H 0.603 -0.961 1.065", "H 3.830 -1.565 0.129", "H 2.029 -3.099 0.491", "H 2.283 -2.035 -1.636", "H 0.030 1.114 2.257", "H -1.980 -0.424 -0.875", "H -1.972 -0.471 -2.580", "H -0.976 -1.501 -1.695", "H -0.663 0.202 -1.718", "H -0.984 -3.030 -0.074", "H -0.028 -3.836 -1.001", "H -1.917 -2.765 2.058", "H -1.864 -1.448 1.212", "H -3.125 1.342 0.133", "H -2.668 2.602 -0.644"], "saddle 2": ["C 2.067 2.329 0.282", "Si 1.092 0.959 -0.539", "N -0.220 0.972 0.977", "N -0.305 1.428 -1.609", "N 1.352 -0.731 -0.263", "Si 2.289 -1.795 -1.247", "F -2.282 -0.983 0.704", "F 2.089 0.874 -1.963", "N -1.675 -0.748 -2.037", "O -0.488 -2.388 1.892", "O 0.989 -0.549 3.293", "O -3.790 1.094 0.176", "H 2.290 2.074 1.331", "H 1.472 3.258 0.296", "H 3.014 2.538 -0.234", "H 0.242 0.684 1.853", "H -0.620 1.899 1.147", "H 0.001 1.819 -2.503", "H -0.972 2.089 -1.202", "H 0.881 -1.189 0.516", "H 2.212 -3.141 -0.614", "H 1.779 -1.931 -2.638", "H 3.724 -1.423 -1.334", "H -1.012 0.315 0.850", "H -1.961 -1.032 -1.084", "H -2.513 -0.628 -2.609", "H -1.113 -1.494 -2.453", "H -0.973 0.388 -1.874", "H -1.238 -1.891 1.450", "H -0.903 -3.110 2.387", "H 0.442 -1.260 2.875", "H 0.579 -0.393 4.156", "H -3.223 1.660 -0.367", "H -3.226 0.302 0.383"], "intermediate 2": ["C 2.828 0.725 0.376", "Si 1.578 -0.362 -0.481", "N 0.667 -0.745 1.253", "N -0.002 0.507 -0.953", "N 1.707 -2.059 -0.768", "Si 2.240 -2.820 -2.229", "F -1.697 -2.138 0.959", "F 2.144 -0.039 -2.084", "N -2.260 4.239 0.699", "O -3.022 -0.142 1.890", "O -1.107 1.791 1.314", "O -1.863 -1.595 -1.540", "H 3.677 0.974 -0.277", "H 3.214 0.246 1.290", "H 2.347 1.670 0.684", "H -0.208 -1.310 1.163", "H 1.292 -1.258 1.881", "H -0.440 1.049 -0.171", "H 0.141 1.147 -1.740", "H 1.407 -2.704 -0.039", "H 2.184 -4.286 -1.987", "H 1.372 -2.521 -3.398", "H 3.635 -2.471 -2.600", "H 0.408 0.116 1.746", "H -2.558 4.767 1.523", "H -0.712 -0.197 -1.263", "H -1.601 4.838 0.194", "H -3.084 4.147 0.100", "H -3.166 -0.293 2.836", "H -2.534 -0.955 1.563", "H -1.547 2.667 1.105", "H -1.833 1.173 1.564", "H -1.820 -1.880 -0.578", "H -1.387 -2.281 -2.031"], "saddle 3": ["C -0.097 -1.951 1.495", "Si -0.418 -0.174 0.963", "N -2.159 -0.623 0.178", "N 1.507 0.208 1.065", "N -0.962 0.694 2.363", "Si -1.402 2.355 2.479", "F 0.088 -1.292 -1.397", "F -0.425 1.080 -0.150", "N 2.400 2.030 -2.339", "O -0.964 -3.671 -1.494", "O -0.881 0.521 -3.014", "O 2.624 -0.638 -1.546", "H 0.614 -2.456 0.827", "H -1.012 -2.559 1.546", "H 0.351 -1.928 2.503", "H -2.716 0.203 -0.059", "H -2.011 -1.149 -0.690", "H 2.023 -0.124 0.229", "H 1.941 -0.231 1.882", "H -0.508 -0.184 -2.420", "H -1.825 2.627 3.876", "H -0.279 3.273 2.142", "H -2.526 2.710 1.569", "H -2.727 -1.207 0.798", "H 1.910 2.540 -1.600", "H 3.270 2.537 -2.518", "H -1.015 0.161 3.230", "H 1.829 2.121 -3.182", "H -1.045 -3.944 -0.569", "H 1.687 1.214 1.136", "H -0.541 -2.771 -1.450", "H -0.992 1.273 -2.413", "H 2.577 0.308 -1.863", "H 1.685 -0.951 -1.576"], "intermediate 3": ["C -1.069 1.222 -0.332", "Si -1.073 -0.684 -0.157", "N -3.059 -0.759 -0.013", "N 0.840 -0.847 -0.575", "N -0.840 -0.642 1.666", "Si -1.066 -2.012 2.690", "F -1.350 -0.947 -1.882", "F -1.088 -2.421 -0.029", "N 2.616 2.335 -0.063", "O 1.792 0.237 2.158", "O 2.201 1.207 -2.501", "O -0.097 0.444 -3.881", "H -1.158 1.563 -1.375", "H -0.138 1.647 0.077", "H -1.898 1.678 0.237", "H -3.404 -1.722 0.000", "H -3.407 -0.306 0.836", "H 1.077 -1.801 -0.857", "H 1.429 -0.616 0.232", "H 2.379 1.637 -1.599", "H -1.019 -1.544 4.106", "H -2.364 -2.729 2.532", "H 0.018 -3.014 2.525", "H -3.509 -0.294 -0.807", "H 3.574 2.660 0.088", "H 2.008 3.145 0.078", "H -1.187 0.223 2.083", "H 2.403 1.669 0.687", "H 2.246 -0.429 2.695", "H 1.141 -0.225 -1.336", "H 0.858 -0.100 2.059", "H 3.017 0.737 -2.730", "H -0.586 -0.055 -3.195", "H 0.713 0.745 -3.415"], "saddle 4": ["C 1.012 -2.379 0.389", "Si 0.713 -0.736 1.311", "N 0.359 0.985 2.274", "N -1.246 -0.822 1.022", "N 0.874 0.347 -0.259", "Si 2.443 1.050 -0.649", "F 2.362 -0.474 1.718", "F 0.414 -1.453 2.847", "N -0.088 -1.247 -3.118", "O -2.852 1.762 1.588", "O -0.955 2.072 -0.247", "O -2.182 0.144 -1.809", "H 0.186 -2.641 -0.293", "H 1.140 -3.222 1.087", "H 1.926 -2.319 -0.224", "H 1.238 1.382 2.615", "H -0.234 0.847 3.096", "H -1.517 -0.783 0.030", "H -1.586 -1.716 1.386", "H 0.572 -0.221 -1.059", "H 2.294 1.784 -1.933", "H 2.816 2.021 0.403", "H 3.506 0.035 -0.825", "H -0.092 1.699 1.689", "H 0.297 -2.034 -2.590", "H -0.552 -1.650 -3.936", "H 0.008 1.257 -0.274", "H 0.711 -0.718 -3.476", "H -3.689 1.615 1.124", "H -1.808 -0.089 1.476", "H -2.190 1.967 0.867", "H -0.674 2.917 -0.625", "H -1.788 0.921 -1.344", "H -1.418 -0.302 -2.262"], "intermediate 4": ["C 1.195 -2.354 0.359", "Si 0.711 -0.749 1.262", "N 0.190 0.929 2.156", "N -1.206 -0.947 0.808", "N 0.898 0.367 -0.357", "Si 2.511 1.049 -0.718", "F 2.318 -0.361 1.710", "F 0.378 -1.503 2.758", "N -0.212 -1.367 -2.826", "O -3.081 1.354 1.316", "O -1.053 2.243 -0.035", "O -2.027 0.848 -2.138", "H 0.333 -2.909 -0.046", "H 1.717 -3.030 1.056", "H 1.883 -2.165 -0.481", "H 1.011 1.389 2.557", "H -0.451 0.753 2.934", "H -1.361 -1.053 -0.199", "H -1.544 -1.812 1.239", "H 0.580 -0.189 -1.166", "H 2.400 1.741 -2.026", "H 2.850 2.032 0.329", "H 3.510 -0.031 -0.823", "H -0.273 1.608 1.514", "H -0.324 -2.224 -2.279", "H -0.758 -1.499 -3.681", "H 0.199 1.170 -0.319", "H 0.768 -1.341 -3.120", "H -2.335 1.814 0.801", "H -1.852 -0.198 1.113", "H -3.027 1.713 2.213", "H -0.924 3.181 -0.233", "H -1.669 1.391 -1.380", "H -1.356 0.149 -2.300"], "saddle 5": ["C -0.370 -1.085 3.185", "Si 0.177 -0.560 1.434", "N 1.372 0.771 1.949", "N -1.090 -1.888 0.620", "N 0.683 -0.137 -0.505", "Si 1.933 -1.144 -1.299", "F -1.067 0.616 1.189", "F 1.409 -1.756 1.317", "N -1.958 -0.412 -2.989", "O -0.122 3.347 -1.611", "O -2.288 1.610 -1.098", "O 1.776 2.470 0.147", "H 0.499 -1.099 3.865", "H -0.816 -2.093 3.221", "H -1.107 -0.384 3.610", "H 2.254 0.366 2.271", "H 0.997 1.281 2.753", "H -1.284 -1.817 -0.383", "H -0.757 -2.842 0.784", "H -0.159 -0.094 -1.088", "H 3.215 -0.961 -0.594", "H 1.487 -2.550 -1.334", "H 2.069 -0.649 -2.692", "H -1.938 1.248 -0.261", "H -1.078 -0.355 -3.509", "H -2.009 -1.360 -2.609", "H 1.021 0.846 -0.491", "H -2.708 -0.336 -3.680", "H 0.579 3.034 -0.984", "H -2.000 -1.814 1.085", "H -0.886 2.749 -1.451", "H -2.173 0.873 -1.764", "H 1.638 1.680 1.045", "H 2.704 2.443 -0.131"], "intermediate 5": ["C -0.443 -1.089 3.169", "Si 0.175 -0.595 1.430", "N 1.478 0.592 1.900", "N -1.177 -1.846 0.582", "N 0.642 -0.149 -0.552", "Si 2.020 -1.013 -1.298", "F -1.005 0.660 1.228", "F 1.282 -1.900 1.224", "N -1.974 -0.507 -2.873", "O -0.152 3.356 -1.579", "O -2.269 1.587 -1.044", "O 1.882 2.636 0.217", "H -0.525 -0.195 3.811", "H 0.265 -1.777 3.660", "H -1.433 -1.577 3.177", "H 2.362 0.124 2.105", "H 1.223 1.082 2.760", "H -1.003 -2.141 -0.383", "H -1.226 -2.706 1.134", "H -0.188 -0.221 -1.151", "H 3.219 -0.823 -0.461", "H 1.658 -2.432 -1.474", "H 2.259 -0.407 -2.632", "H -1.904 1.249 -0.203", "H -1.171 -0.426 -3.503", "H -1.939 -1.451 -2.478", "H 0.847 0.858 -0.541", "H -2.808 -0.475 -3.464", "H 0.550 3.090 -0.945", "H -2.115 -1.434 0.596", "H -0.897 2.734 -1.408", "H -2.159 0.829 -1.687", "H 1.778 1.860 0.884", "H 2.747 2.506 -0.200"], "saddle 6": ["C 0.628 -1.684 3.383", "Si 0.335 -1.113 1.608", "N -1.147 -0.109 1.725", "N 1.922 -2.052 0.895", "N 0.250 -0.444 -0.843", "Si -0.617 -1.543 -1.896", "F 1.336 0.273 1.569", "F -0.539 -2.428 0.993", "N 0.351 2.002 -3.507", "O -0.880 3.016 -1.234", "O -2.603 1.067 -0.262", "O 1.056 2.913 0.725", "H 1.511 -2.332 3.513", "H -0.248 -2.245 3.749", "H 0.758 -0.813 4.048", "H -1.000 0.701 2.330", "H -1.909 -0.646 2.145", "H 1.852 -3.058 1.077", "H 2.082 -1.948 -0.109", "H -0.207 0.461 -0.728", "H -1.982 -1.759 -1.377", "H -0.731 -1.028 -3.289", "H 0.141 -2.815 -1.944", "H -2.058 0.615 0.464", "H -0.172 1.232 -3.930", "H 0.486 2.702 -4.240", "H 1.199 -0.237 -1.163", "H 1.278 1.633 -3.280", "H -1.532 2.342 -0.930", "H 2.773 -1.722 1.360", "H -0.461 2.635 -2.060", "H -3.350 1.474 0.200", "H 1.114 1.976 0.989", "H 0.363 2.936 0.019"], "the products' complex": ["C -1.481 -2.588 1.987", "Si -0.229 -2.001 0.718", "N -1.596 -0.675 0.014", "N 0.840 -0.661 1.004", "N -0.144 2.335 1.025", "Si 0.719 3.087 2.312", "F 1.000 -3.142 1.150", "F 0.913 2.564 -1.658", "N 2.091 0.222 -1.460", "O 0.135 -1.198 -3.157", "O -0.336 -2.669 -0.842", "O -1.090 1.157 -2.380", "H -2.315 -3.109 1.487", "H -1.915 -1.737 2.537", "H -1.040 -3.280 2.719", "H -2.440 -1.170 -0.286", "H -1.893 -0.018 0.740", "H 1.723 1.216 -1.551", "H 0.460 0.283 1.138", "H 1.746 -0.171 -0.545", "H 0.157 2.615 3.603", "H 0.688 4.580 2.338", "H 2.144 2.681 2.209", "H -1.300 -0.103 -0.790", "H -0.067 -1.749 -2.367", "H 3.113 0.197 -1.504", "H -1.162 2.399 1.032", "H 1.681 -0.347 -2.219", "H -0.371 -0.368 -3.001", "H 1.611 -0.827 1.649", "H 0.210 2.462 0.065", "H 0.229 -3.449 -0.944", "H -1.736 1.675 -2.882", "H -0.343 1.786 -2.139"], "saddle 7": ["C 1.177 2.104 1.284", "Si 0.766 1.365 -0.387", "N 1.568 -0.389 0.205", "N 1.823 1.322 -1.765", "N -0.815 0.468 -0.536", "Si -2.076 1.118 -1.608", "F -0.026 2.788 -0.989", "F -0.104 -2.140 -1.305", "N -1.892 0.210 1.837", "O 0.353 -1.593 2.682", "O 0.732 -0.826 -3.451", "O -0.837 -3.250 0.882", "H 0.993 3.187 1.319", "H 0.578 1.628 2.077", "H 2.235 1.922 1.533", "H 2.589 -0.346 0.259", "H 1.239 -0.682 1.138", "H 2.728 0.858 -1.708", "H 1.902 2.173 -2.318", "H -0.650 -0.529 -0.787", "H -1.555 1.520 -2.929", "H -2.769 2.238 -0.938", "H -3.044 0.008 -1.798", "H -2.074 1.104 2.299", "H -2.774 -0.305 1.794", "H -1.237 -0.328 2.418", "H -1.332 0.366 0.599", "H 1.313 -1.160 -0.432", "H 0.847 -2.076 3.361", "H -0.042 -2.288 2.094", "H 0.399 -1.389 -2.709", "H 1.092 -0.038 -2.982", "H -0.548 -2.863 0.000", "H -0.557 -4.176 0.863"], "intermediate 6": ["C 0.895 2.340 1.799", "Si 0.856 1.547 0.110", "N 1.703 -0.131 0.874", "N 2.103 1.560 -1.086", "N -0.607 0.454 -0.226", "Si -1.895 1.033 -1.343", "F 0.021 2.836 -0.665", "F 0.405 -1.999 -0.944", "N -1.871 -0.187 2.185", "O -1.674 -3.017 -2.224", "O 1.428 -0.578 -2.981", "O -0.201 -3.104 1.384", "H 0.725 3.425 1.741", "H 0.105 1.907 2.435", "H 1.856 2.159 2.305", "H 2.684 0.019 1.130", "H 1.231 -0.442 1.729", "H 3.017 1.155 -0.897", "H 2.198 2.401 -1.652", "H -0.281 -0.490 -0.550", "H -1.311 1.423 -2.638", "H -2.644 2.124 -0.692", "H -2.788 -0.135 -1.532", "H -2.390 0.587 2.607", "H -2.535 -0.953 2.056", "H -1.192 -0.501 2.882", "H -1.086 0.224 0.720", "H 1.665 -0.927 0.222", "H -2.382 -2.365 -2.121", "H -0.903 -2.625 -1.742", "H 1.061 -1.193 -2.305", "H 1.663 0.211 -2.442", "H 0.043 -2.735 0.498", "H 0.100 -4.023 1.360"], "saddle 8": ["C -1.261 0.709 -2.372", "Si -0.946 1.149 -0.585", "N -2.126 0.989 0.688", "N 0.780 1.450 -0.157", "N -0.455 -0.894 -0.161", "Si -1.453 -2.249 -0.750", "F -1.241 2.830 -0.706", "F 2.188 -0.857 -0.978", "N 1.478 1.064 2.322", "O 2.791 -1.562 1.460", "O 1.769 -1.726 -3.394", "O -1.324 1.012 3.416", "H -2.186 0.118 -2.475", "H -0.437 0.111 -2.790", "H -1.377 1.615 -2.986", "H -2.603 0.098 0.815", "H -2.820 1.736 0.715", "H 1.069 2.395 -0.421", "H 1.428 0.779 -0.605", "H 0.521 -1.016 -0.506", "H -2.878 -1.897 -0.560", "H -1.132 -3.473 0.019", "H -1.143 -2.445 -2.180", "H -0.373 -0.941 0.861", "H 2.105 1.778 2.699", "H 1.973 0.163 2.315", "H 1.084 1.313 1.059", "H 0.649 0.999 2.927", "H 3.748 -1.695 1.517", "H 2.619 -1.311 0.511", "H 1.925 -1.394 -2.467", "H 0.805 -1.774 -3.476", "H -1.604 1.861 3.790", "H -1.573 1.064 2.455"], "intermediate 7": ["C -2.998 -0.197 1.742", "Si -1.635 0.725 0.837", "N -0.076 0.942 1.559", "N -1.913 1.115 -0.855", "N -0.835 -1.149 0.126", "Si -0.170 -2.283 1.329", "F -2.157 2.280 1.361", "F 1.423 -0.804 -1.585", "N 0.677 1.736 -1.925", "O 2.561 2.725 0.062", "O 1.145 -3.296 -2.309", "O 3.138 0.041 0.177", "H -3.181 -1.218 1.375", "H -3.938 0.369 1.641", "H -2.770 -0.263 2.818", "H 0.768 0.511 1.196", "H 0.139 1.861 1.938", "H -2.582 1.870 -1.007", "H -2.127 0.358 -1.503", "H -1.599 -1.593 -0.394", "H -0.965 -2.221 2.571", "H 1.232 -1.895 1.588", "H -0.214 -3.663 0.789", "H -0.092 -0.958 -0.575", "H 1.272 2.275 -1.268", "H 0.695 2.163 -2.854", "H -0.314 1.673 -1.561", "H 1.038 0.750 -1.954", "H 2.789 1.771 0.204", "H 2.071 2.983 0.857", "H 1.902 -3.516 -2.870", "H 1.281 -2.345 -2.055", "H 2.950 -0.406 1.016", "H 2.485 -0.342 -0.473"], "saddle 9": ["C -2.987 -0.098 1.803", "Si -1.709 0.928 0.911", "N -0.116 1.051 1.549", "N -1.968 1.184 -0.800", "N -0.822 -1.250 0.099", "Si -0.192 -2.383 1.281", "F -2.196 2.462 1.402", "F 1.481 -0.834 -1.625", "N 0.641 1.676 -1.924", "O 2.575 2.695 -0.001", "O 1.427 -3.351 -2.291", "O 3.091 0.003 0.231", "H -3.255 -1.017 1.264", "H -3.904 0.501 1.928", "H -2.633 -0.383 2.806", "H 0.664 0.516 1.188", "H 0.192 1.978 1.837", "H -2.622 1.940 -1.009", "H -2.214 0.379 -1.374", "H -1.631 -1.622 -0.405", "H -1.137 -2.496 2.415", "H 1.111 -1.862 1.755", "H 0.019 -3.742 0.716", "H -0.100 -1.034 -0.607", "H 1.249 2.224 -1.287", "H 0.645 2.091 -2.859", "H -0.343 1.632 -1.545", "H 1.006 0.689 -1.949", "H 2.783 1.745 0.185", "H 2.126 3.013 0.796", "H 2.045 -3.465 -3.027", "H 1.473 -2.384 -2.064", "H 2.824 -0.416 1.062", "H 2.476 -0.373 -0.460"]}, "notes_on_the_results": {"doubts": ["Another path's highest level is nearly as low, and its barrier differs by over 10 kJ/mol. Which of the two is taken is uncertain."]}, "run_times": ["search by a learned potential (OrbMol-v2) plus a model of solvation (34 atoms): 768 s on 32 vCPUs (Intel Xeon).", "convergence of saddles, with the descents to their ends, by B3LYP-D4 in C-PCM water, in PySCF, 11 runs (34 atoms): 336 to 1,447 s each on 16 vCPUs (AMD EPYC, Intel Xeon).", "relaxation of the lowest candidates by B3LYP-D4 in C-PCM water, in PySCF, 13 runs (34 atoms): 43 to 811 s each on 16 vCPUs (AMD EPYC, Intel Xeon).", "vibrations by B3LYP-D4 in C-PCM water, in PySCF, 18 runs (34 atoms): 648 to 1,470 s each on 32 vCPUs (AMD EPYC, Intel Xeon).", "def2-TZVPD single points in PySCF, in four functionals in SMD water, and in ωB97M-V also in C-PCM and a vacuum, 20 runs (34 atoms): 607 to 1,237 s each on 8 vCPUs (AMD EPYC, Intel Xeon).", "search by a learned potential (OrbMol-v2) plus a model of solvation, 3 runs (12 to 17 atoms): 130 to 483 s each on 16 vCPUs (AMD EPYC).", "relaxation of the lowest candidates by B3LYP-D4 in C-PCM water, in PySCF, 5 runs (2 to 17 atoms): 12 to 327 s each on 4 vCPUs (AMD EPYC).", "vibrations by B3LYP-D4 in C-PCM water, in PySCF, 2 runs (17 atoms): 150 to 161 s each on 16 vCPUs (AMD EPYC).", "search by a learned potential (OrbMol-v2) plus a model of solvation, 2 runs (2 to 7 atoms): 11 to 22 s each on 4 vCPUs (AMD EPYC).", "vibrations by B3LYP-D4 in C-PCM water, in PySCF, 3 runs (2 to 12 atoms): 7 to 196 s each on 4 vCPUs (AMD EPYC).", "def2-TZVPD single points in PySCF, in four functionals in SMD water, and in ωB97M-V also in C-PCM and a vacuum, 5 runs (2 to 17 atoms): 11 to 171 s each on 4 vCPUs (AMD EPYC)."]}